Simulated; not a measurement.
{"formula": "C9H14Br4", "space_group": "P-1", "property": "effective masses", "method": {"name": "r²SCAN+rVV10 without spin–orbit coupling or phonons, as the bare bands' conductivity masses, averaged over each edge's carriers at 300 K", "program": "The DFT code and BoltzTraP2 26.3.1"}, "notes": ["A carrier's mass is the harmonic mean over directions.", "The distance to the next band is the least at one k-point, among the states within 0.1 eV of the edge.", "A density-of-states mass gives the effective density of states at 300 K, and can lie under the conductivity mass where a band isn't parabolic.", "Values are capped at 50 mₑ. A heavier mass is only rough, and the interpolation's noise can make it far too light.", "Coordinates of k are in the reciprocal axes of the conventional cell.", "The remaining notes are on the crystal's structure and ground state.", "In a crystal of molecules, the gap in r²SCAN+rVV10 was typically 35 to 45% narrower than by G₀W₀ in our tests."], "structure": {"cell": {"a": 7.259, "b": 9.118, "c": 9.326, "alpha": 100.82, "beta": 91.84, "gamma": 99.24}, "sites": [["C", "2i", 0.0166, 0.2676, 0.253], ["C", "2i", 0.0511, 0.8337, 0.6413], ["C", "2i", 0.082, 0.7807, 0.9], ["C", "2i", 0.2476, 0.8315, 0.5927], ["C", "2i", 0.2876, 0.7597, 0.9147], ["C", "2i", 0.307, 0.6756, 0.5557], ["C", "2i", 0.3286, 0.612, 0.8197], ["C", "2i", 0.3488, 0.7695, 0.0751], ["C", "2i", 0.4198, 0.6318, 0.6775], ["H", "2i", 0.006, 0.3848, 0.3009], ["H", "2i", 0.002, 0.7139, 0.9704], ["H", "2i", 0.0318, 0.9502, 0.6811], ["H", "2i", 0.0719, 0.8991, 0.9422], ["H", "2i", 0.1651, 0.2655, 0.2395], ["H", "2i", 0.185, 0.5875, 0.5169], ["H", "2i", 0.2007, 0.5275, 0.7984], ["H", "2i", 0.2634, 0.8888, 0.5], ["H", "2i", 0.3422, 0.9053, 0.6803], ["H", "2i", 0.3776, 0.8564, 0.8848], ["H", "2i", 0.3955, 0.6753, 0.4631], ["H", "2i", 0.4249, 0.5634, 0.882], ["H", "2i", 0.466, 0.5249, 0.6326], ["H", "2i", 0.4525, 0.2836, 0.2948], ["Br", "2i", 0.1311, 0.2279, 0.5356], ["Br", "2i", 0.2296, 0.5928, 0.1496], ["Br", "2i", 0.2881, 0.9504, 0.2025], ["Br", "2i", 0.3774, 0.2175, 0.901]], "relaxed_in": "r²SCAN+rVV10", "starting_structure": "a measured one from the Crystallography Open Database"}, "values": {"electron_mass_mₑ": 13, "electron_masses_by_direction_mₑ": {"at 15° from the normal to the bc plane": 7.4, "at 14° from b": 11, "at 2° from the normal to the ab plane": "over 50"}, "electron_density_of_states_mass_mₑ": 9.6, "effective_density_of_conduction_states_at_300_K_per_cm3": 7.5e+20, "conduction_bottom_at": "zone-boundary point k = (0, 0, 0.5)", "distance_to_the_next_conduction_band_eV": 0.01, "hole_mass_mₑ": 9.5, "hole_masses_by_direction_mₑ": {"at 11° from [111]": 6.5, "at 23° from [1−1−1]": 10, "at 13° from [01−1]": 16}, "hole_density_of_states_mass_mₑ": 6.8, "effective_density_of_valence_states_at_300_K_per_cm3": 4.4e+20, "valence_top_at": "zone-boundary point k = (0, 0.5, 0)", "distance_to_the_next_valence_band_eV": 0.0}, "ground_state": {"method": "r²SCAN+rVV10", "program": "dft", "energy_above_hull_meV_per_atom": 92, "magnetic_order": "none"}, "notes_on_the_results": {"notes": ["Electrons, whose edge lies at the zone-boundary point k = (0, 0, 0.5): 7.36 mₑ at 15° from the normal to the bc plane, 11.0 at 14° from b and 86 at 2° from the normal to the ab plane, with a harmonic mean of 12.6. Their density-of-states mass, with all bands and valleys, is 9.60 mₑ. At the edge's own wavevector, the next band lies 0.18 eV higher. Among the states within 0.1 eV of the edge, that vertical distance falls to about 0.01 eV."], "on_the_method": {"known_error": "We have no test on crystals of molecules or on bands as narrow as its electrons' and holes', whose masses depend strongly on the functional, and whose real carriers often hop as small polarons."}}, "run_times": {"this_property": ["r²SCAN+rVV10 single point with band energies, 6 runs (54 atoms, 18 k-points): from 9 s (bands at 7 k-points) to 55 s (bands at 320 k-points) on 16 vCPUs, summing to 2.8 min.", "BoltzTraP2, band interpolation and Boltzmann transport (54 atoms, 10 bands, 321 irreducible k-points): 6 s on 4 vCPUs (AMD EPYC).", "Together these used 45 vCPU-minutes."]}}